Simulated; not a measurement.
{"formula": "RbGdCdSe3", "space_group": "Cmcm", "property": "effective masses", "method": {"name": "r²SCAN+rVV10 without spin–orbit coupling or phonons, as the bare bands' conductivity masses, averaged over each edge's carriers at 300 K", "program": "The DFT code and BoltzTraP2 26.3.1"}, "notes": ["A carrier's mass is the harmonic mean over directions.", "The distance to the next band is the least at one k-point, among the states within 0.1 eV of the edge.", "Spin–orbit coupling on its heavy atoms can change the masses markedly.", "The moments are held in their order, which a real crystal may have lost at 300 K. Another order, even of nearly the same energy, can halve or double a heavy mass.", "Values are capped at 50 mₑ. A heavier mass is only rough, and the interpolation's noise can make it far too light.", "The remaining notes are on the crystal's structure and ground state.", "The gap in r²SCAN+rVV10 is typically 20 to 30% too narrow, by our tests.", "r²SCAN+rVV10 can choose the wrong magnetic order, or give one to a crystal that really has none."], "caution": "Some of these results are doubtful; see the notes after them.", "values": {"electron_mass_mₑ": 33, "electron_masses_by_direction_mₑ": {"along c": 19, "along a": 29, "along b": "over 50"}, "electron_density_of_states_mass_mₑ": 23, "effective_density_of_conduction_states_at_300_K_per_cm3": 2.8e+21, "distance_to_the_next_conduction_band_of_its_spin_eV": 0.0, "hole_mass_mₑ": 1.1, "hole_masses_by_direction_mₑ": {"along a": 0.6, "along b": 1.6, "along c": 2.7}, "hole_density_of_states_mass_mₑ": 1.5, "effective_density_of_valence_states_at_300_K_per_cm3": 4.7e+19, "distance_to_the_next_valence_band_of_its_spin_eV": 0.0}, "structure": {"cell": {"a": 4.268, "b": 15.063, "c": 11.124}, "sites": [["Rb", "4c", 0, 0.2549, 0.25], ["Gd", "4a", 0, 0, 0], ["Cd", "4c", 0, 0.5405, 0.25], ["Se", "4c", 0, 0.9335, 0.25], ["Se", "8f", 0, 0.3726, 0.5489]], "relaxed_in": "r²SCAN+rVV10", "starting_structure": "a calculated one, made by putting other elements into a structure from the Materials Project or the Crystallography Open Database and relaxing it with the learned potential PET-OMat"}, "ground_state": {"method": "r²SCAN+rVV10", "program": "dft", "energy_above_hull_meV_per_atom": 17, "magnetic_order": "antiferromagnetic"}, "notes_on_the_results": {"notes": ["Electrons: 19.0 mₑ along c, 28.7 along a and 320 along b, with a harmonic mean of 33.1. Their density-of-states mass, with all bands and valleys, is 23.2 mₑ. Two bands of one spin meet at the edge, to within 5 meV.", "The conduction bottom is probably gadolinium's empty 4f level, as it chiefly was in 161 of the 162 similar crystals with such heavy electrons whose edges we analysed. The electrons' masses then depend strongly on where that level falls, and in one repeat a second code's was nearly three times as heavy.", "The magnetic cell is twice as large as the crystal's primitive cell. That folds the bands, so the next band can be the same one, brought from another wavevector."], "on_the_method": {"known_error": "We have no test on magnets or on bands as narrow as its electrons', whose masses depend strongly on the functional, and whose real carriers often hop as small polarons."}}, "run_times": {"this_property": ["r²SCAN+rVV10 single point with band energies, 8 runs (24 atoms, 72 k-points, spin-polarised): from 61 s (bands at 32 k-points) to 5.8 min (bands at 160 k-points) on 16 vCPUs (Intel Xeon), summing to 34 min.", "BoltzTraP2, band interpolation and Boltzmann transport (24 atoms, 44 bands, 601 irreducible k-points): 34 s on 4 vCPUs (Intel Xeon).", "Together these used 9.0 vCPU-hours."]}}